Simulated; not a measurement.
{"formula": "Sn", "space_group": "P6/mmm", "property": "Bader charges", "method": {"name": "r²SCAN, with Bader's analysis of the density", "program": "our DFT code", "known_error": "In our tests on over 100 crystals, our DFT code's and VASP's mean charges of an element differed by 0.01 e in the median, and by about 0.3 e at most, in perchlorates, where our DFT code's match a calculation with all the electrons."}, "notes": ["A Bader charge is not an oxidation state: in a salt it's usually smaller, and in an alloy it also counts how the atoms share the space.", "Our own script averages the atoms' charges, and gives any maximum of the density on a bond between two like atoms of a non-metal or metalloid to those atoms.", "Electrons between the atoms, as in an electride, count as an atom's unless the density has a maximum there.", "The values leave out spin–orbit coupling.", "The remaining notes are on the crystal's structure and ground state.", "r²SCAN puts grey tin, the reference for Sn, about 0.1 eV per atom too far below white tin, the metal (against the real difference in Mehl et al., arXiv:2010.07168). So a metal's formation energy can be about 0.1 eV too high for each Sn atom, as our fit to measured intermetallics also finds, with a wide scatter. That changes its energy above the hull only where elemental Sn is a competing phase."], "caution": "The crystal's structure or ground state is in some doubt; see the notes after the results.", "values": {"mean_charges_e": {"Sn": 0.0}, "mean_basin_volumes_Å3": {"Sn": 27.5}}, "structure": {"cell": {"a": 3.241, "c": 3.025}, "sites": [["Sn", "1a", 0, 0, 0]], "relaxed_in": "r²SCAN", "starting_structure": "a calculated one from the Alexandria database"}, "ground_state": {"method": "r²SCAN", "program": "our DFT code", "energy_above_hull_meV_per_atom": 136, "magnetic_order": "none"}, "notes_on_the_results": {"notes": ["The remaining notes are on the crystal's structure and ground state.", "The crystal's relaxation began in space group Pmmn with 2 atoms in the primitive cell, and ended within 0.03 Å of the higher symmetry of space group P6/mmm.", "Another structure of this formula, a measured one (COD 9008568) in space group Fd-3m, lies 135 meV per atom below the crystal."]}, "run_times": {"this_property": ["Our DFT code, r²SCAN single point with Bader charges (1 atom, 8,800 k-points): 5 s on 4 vCPUs (AMD EPYC)."]}}